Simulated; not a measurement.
{"formula": "K2GeS6O21", "space_group": "P-3", "property": "orbital make-up of the electronic states", "method": {"name": "r²SCAN, with Löwdin's projections of the states", "program": "our DFT code", "known_error": "In our tests on 61 crystals, our DFT code and VASP agreed within 0.05 eV on a centre and 1 point on a share nine times in ten, but another choice of orbitals often changes a share by 10 to 60% of itself, and typically moves a centre by 0.1 eV, or by 0.3 for an early metal's d and 0.7 for a metal's p."}, "notes": ["Our DFT code projects the states on free atoms' orbitals, made orthogonal by Löwdin's method, and our own script averages over energy, so counts and shares are approximate.", "A shell's centre is the mean energy of the middle 80% of its filled states, over all its element's atoms, and its marks are the means around their 10% and 90% points. Its count includes its share of the bonds, so a formally empty shell has one too.", "Energies are from the valence-band top, and states are counted down to −12 eV, or −17 for K 3p and Ge 4s. A shell may have gaps between its marks, so its centre is a mean and needn't be a level. Weight in a distant band can pull a mark far out, and the centre too.", "The shares of the highest filled and the lowest empty state are means over any states that are degenerate with them. Those within 0.3 eV can differ, since a flatter band nearby can outweigh that state.", "The rest of the states lies in shells that aren't named, such as most elements' outer s, or in no orbital, as between the atoms. Most metals' empty p shells aren't projected on, so their neighbours' counts and shares take in part of that weight.", "The remaining notes are on the crystal's structure and ground state.", "The gap in r²SCAN is typically 20 to 30% too narrow, by our tests."], "caution": "Some of these results are doubtful; see the notes after them.", "structure": {"cell": {"a": 9.631, "c": 10.857}, "sites": [["K", "2d", "1/3", "2/3", 0.0552], ["K", "2d", "1/3", "2/3", 0.6276], ["Ge", "2c", 0, 0, 0.2555], ["S", "6g", 0.0726, 0.3371, 0.8403], ["S", "6g", 0.1645, 0.815, 0.3463], ["O", "6g", 0.0056, 0.336, 0.7008], ["O", "6g", 0.0266, 0.6437, 0.0725], ["O", "6g", 0.0531, 0.1723, 0.8518], ["O", "6g", 0.0532, 0.1757, 0.3595], ["O", "6g", 0.1499, 0.4315, 0.253], ["O", "6g", 0.1845, 0.7656, 0.4652], ["O", "6g", 0.2228, 0.7634, 0.83]], "relaxed_in": "r²SCAN", "starting_structure": "a calculated one from the Materials Project"}, "values": {"filled_shells": {"K 3p": {"electrons_per_atom": 6.0, "centre_eV": -10.23, "lower_mark_eV": -10.4, "upper_mark_eV": -10.1}, "Ge 4s": {"electrons_per_atom": 0.6, "centre_eV": -10.48, "lower_mark_eV": -11.5, "upper_mark_eV": -3.9}, "Ge 4p": {"electrons_per_atom": 1.1, "centre_eV": -7.59, "lower_mark_eV": -10.0, "upper_mark_eV": -2.9}, "S 3p": {"electrons_per_atom": 1.4, "centre_eV": -6.4, "lower_mark_eV": -10.9, "upper_mark_eV": -2.7}, "O 2p": {"electrons_per_atom": 4.8, "centre_eV": -2.91, "lower_mark_eV": -7.4, "upper_mark_eV": -0.5}}, "shares_within_0.3_eV_of_the_valence_band_top_percent": {"O 2p": 99, "the rest": 1}, "shares_within_0.3_eV_of_the_conduction_band_bottom_percent": {"Ge 4s": 40, "O 2p": 27, "S 3p": 6, "the rest": 27}, "shares_of_the_highest_filled_state_percent": {"O 2p": 99, "the rest": 1}, "shares_of_the_lowest_empty_state_percent": {"Ge 4s": 37, "O 2p": 23, "S 3p": 5, "the rest": 36}}, "ground_state": {"method": "r²SCAN", "program": "our DFT code", "energy_above_hull_meV_per_atom": 0, "magnetic_order": "none"}, "notes_on_the_results": {"notes": ["What a shell has below the lowest energy that is counted, as in the 2s bands of N, O and F, is left out, so its count can be short. That limit may run through a band here, so the marks and centres of S 3p may depend on it.", "The highest energy at which K 3p holds most of the states is −10.09 eV, and the next band begins 1.15 eV above that."]}, "run_times": {"this_property": ["Our DFT code, r²SCAN single point with density of states (60 atoms, 3×3×3 k-mesh, 245-point k-mesh for the density of states): 87 s on 16 vCPUs (AMD EPYC)."]}}